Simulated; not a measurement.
{"formula": "TiNb3Mo4", "space_group": "Pmmm", "property": "plasma frequency and Fermi velocity", "method": {"name": "r²SCAN", "program": "The DFT code and BoltzTraP2 26.3.1", "known_error": "In our tests on 28 metals, its plasma frequencies missed the measured ones by 13% in the median and were mostly too high, most of all in the magnets Fe and FeSn, at 1.7 and 2.6 times the measured."}, "notes": ["BoltzTraP2 interpolated the bands from 4725 irreducible k-points. The sums over the Fermi surface are at 300 K, without spin–orbit coupling. The plasma frequency is Drude's, unscreened. All electrons are taken to have one mean free path λ, which isn't calculated. Correlations that make electrons heavier are left out."], "values": {"plasma_frequency_eV": 6.9, "rms_fermi_velocity_1e5_m_per_s": 5.66, "resistivity_times_mean_free_path_1e-16_ohm_m2": 6.69, "lowest_plasma_frequency_eV": 6.06, "highest_plasma_frequency_eV": 7.76, "resistivity_times_mean_free_path_along_best_axis_1e-16_ohm_m2": 5.39, "resistivity_times_mean_free_path_along_worst_axis_1e-16_ohm_m2": 8.38}, "structure": {"cell": {"a": 3.205, "b": 4.536, "c": 9.036}, "sites": [["Ti", "1a", 0, 0, 0], ["Nb", "1c", 0, 0, 0.5], ["Nb", "2r", 0, 0.5, 0.2458], ["Mo", "1f", 0.5, 0.5, 0], ["Mo", "1h", 0.5, 0.5, 0.5], ["Mo", "2s", 0.5, 0, 0.2495]], "relaxed_in": "r²SCAN", "starting_structure": "a calculated one from the Alexandria database"}, "ground_state": {"method": "r²SCAN", "program": "dft", "energy_above_hull_meV_per_atom": 27, "magnetic_order": "none"}, "notes_on_the_results": {"notes": ["The plasma frequency is 7.76 eV along a, 6.76 along b and 6.06 along c, with a root mean square of 6.90. On their own k-mesh, these sums have 0.93 states per eV and atom at the Fermi level.", "The resistivity times λ is 5.39 × 10⁻¹⁶ Ω m² along a, 6.97 along b and 8.38 along c, with a harmonic mean of 6.69."]}, "run_times": {"this_property": ["r²SCAN single point with band energies (8 atoms, 324 k-points, bands at 112 k-points): 16 s on 4 vCPUs (AMD EPYC).", "r²SCAN single point with band energies, 12 runs (8 atoms, 324 k-points): from 9 s (bands at 320 k-points) to 18 s (bands at 1,181 k-points) on 16 vCPUs (AMD EPYC), summing to 2.8 min.", "BoltzTraP2, band interpolation and Boltzmann transport, 4 runs (8 atoms): from 13 s (10 bands, 112 irreducible k-points) to 40 s (11 bands, 1,740 irreducible k-points) on 4 vCPUs (AMD EPYC), summing to 93 s.", "BoltzTraP2, band interpolation and Boltzmann transport (8 atoms, 11 bands, 4,725 irreducible k-points): 89 s on 32 vCPUs (Intel Xeon).", "Together these used 1.7 vCPU-hours."]}}